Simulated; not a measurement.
{"formula": "LiMnAsO4", "space_group": "Pnma", "property": "dielectric response", "method": {"name": "r²SCAN+U (U = 1.7 eV on Mn) finite displacements for the vibrations and the Born charges, by forces and Berry phases, and HSE06 perturbation theory for the electronic permittivity, at 0 K, in its magnetic order", "program": "dft", "known_error": "In our tests of this method on magnetic insulators in which HSE06 gave a value, most of them with a U, the electronic permittivity was typically 5% from the measured one (12 crystals, whose mean errors reached 10%), and the static one typically 7% (15, many measured at room temperature, whose mean errors reached 21%)."}, "notes": ["Perturbation theory here doesn't take r²SCAN with spin, so the electronic permittivity is HSE06's, on the same structure.", "The indices and the reflectance, at normal incidence, hold well below the gap and above the vibrations, and the polarisability is by Clausius and Mossotti's relation. A single permittivity is a mean over directions, and the single index and the reflectance follow from the mean electronic permittivity. The principal indices are listed lowest first, and the birefringence is their spread.", "Tensors have x along a and y in the plane of a and b, and a Born tensor is that of the atom at its site's listed position, with a row for each direction of the field. An element's sites are numbered in the structure's order.", "The listed frequencies are harmonic, at Γ and transverse, with each degenerate set given once. Stability away from Γ wasn't calculated.", "The remaining notes are on the crystal's structure and ground state.", "In our tests on oxides of divalent Mn or Ni, the gap in r²SCAN with a U was mostly too narrow, by up to 1.8 eV.", "r²SCAN+U can choose the wrong magnetic order, or give one to a crystal that really has none."], "values": {"static_permittivity": 9.13, "electronic_permittivity": 3.07, "ionic_permittivity": 6.06, "refractive_index": 1.75, "principal_refractive_indices": [1.743, 1.757, 1.758], "birefringence": 0.015, "reflectance_below_the_gap": 0.075, "electronic_polarisability_Å3_per_formula_unit": 7.93, "static_permittivity_tensor": [[10.1, 0, 0], [0, 9.04, 0], [0, 0, 8.29]], "electronic_permittivity_tensor": [[3.09, 0, 0], [0, 3.04, 0], [0, 0, 3.09]], "born_charges_e": [{"site": "Li", "mean": 1.12, "tensor": [[0.95, -0.25, 0.06], [-0.18, 1.07, -0.11], [-0.05, 0.01, 1.35]]}, {"site": "Mn", "mean": 2.44, "tensor": [[2.69, 0, 0.03], [0, 2.5, 0], [-0.03, 0, 2.13]]}, {"site": "As", "mean": 3.25, "tensor": [[3.24, 0, -0.07], [0, 3.29, 0], [0.2, 0, 3.23]]}, {"site": "O1", "mean": -1.69, "tensor": [[-2.33, 0, -0.13], [0, -1.32, 0], [0.01, 0, -1.41]]}, {"site": "O2", "mean": -1.62, "tensor": [[-1.4, 0, 0.17], [0, -1.24, 0], [0.23, 0, -2.24]]}, {"site": "O3", "mean": -1.75, "tensor": [[-1.57, 0.28, 0.25], [0.39, -2.15, 0.01], [0.28, 0.04, -1.53]]}], "infrared_active_frequencies_cm-1": [108, 128, 152, 160, 164, 173, 187, 193, 198, 220, 221, 244, 253, 284, 311, 325, 325, 335, 366, 375, 389, 397, 405, 409, 431, 448, 498, 505, 758, 803, 805, 811, 834, 849, 882], "permittivity_that_each_adds": [0.02, 0.0, 0.05, 0.15, 0.01, 0.73, 1.04, 0.11, 0.17, 0.0, 0.06, 0.38, 0.32, 0.13, 0.15, 0.59, 0.1, 0.7, 0.29, 0.15, 0.06, 0.0, 0.09, 0.05, 0.13, 0.01, 0.02, 0.04, 0.2, 0.03, 0.0, 0.13, 0.11, 0.0, 0.01], "other_optical_frequencies_cm-1": [63, 85, 91, 113, 116, 122, 125, 134, 135, 148, 175, 179, 194, 195, 196, 201, 207, 221, 241, 253, 254, 263, 266, 309, 330, 341, 350, 355, 357, 369, 413, 420, 431, 438, 453, 468, 493, 760, 777, 780, 787, 794, 808, 810, 836, 846], "highest_polar_longitudinal_frequency_cm-1": 901}, "structure": {"cell": {"a": 10.734, "b": 6.164, "c": 4.916}, "sites": [["Li", "4a", 0, 0, 0], ["Mn", "4c", 0.2229, 0.25, 0.484], ["As", "4c", 0.41, 0.25, 0.9249], ["O", "4c", 0.0538, 0.25, 0.7169], ["O", "4c", 0.407, 0.25, 0.2657], ["O", "8d", 0.1639, 0.5358, 0.2753]], "relaxed_in": "r²SCAN+U (U = 1.7 eV on Mn)", "starting_structure": "a calculated one from the Materials Project"}, "ground_state": {"method": "r²SCAN+U", "program": "dft", "energy_above_hull_meV_per_atom": 0, "magnetic_order": "antiferromagnetic"}, "notes_on_the_results": {"notes": ["Of the 6.06 that the ions add to the mean permittivity, 1.04 comes from the vibration at 187 cm⁻¹ (kinetic energy 59% Li, 21% O and 13% Mn), 0.73 from that at 173 cm⁻¹ (46% Mn and 42% O) and 0.70 from that at 335 cm⁻¹ (50% Li and 43% O). The lowest vibration that adds 0.1 or more is at 160 cm⁻¹ (86% Mn), and adds 0.15. The polar vibrations' mean frequency, weighted by what each adds and taken over inverse squares, is 241 cm⁻¹.", "The lowest optical vibration's kinetic energy is 42% As, 30% O, 16% Mn and 12% Li, and the highest one's 78% O and 20% As.", "The structure's symmetry forbids piezoelectricity.", "For comparison, the crystal was relaxed again and calculated wholly in PBEsol, with a U of 3.9 eV on Mn. Its volume there is 0.2% larger. Its gap on the k-mesh is then 2.41 eV. That gives a mean electronic permittivity of 3.44 and a static one of 9.75, with the lowest vibration at 61 cm⁻¹. That relaxation, and any run in PBEsol with phonons or Berry phases, count in this record's times, but not in its values."]}, "run_times": {"this_property": ["r²SCAN+U finite-difference Γ-point phonons with their ground state (28 atoms, 48 k-points, spin-polarised): 18 min on 16 vCPUs (Intel Xeon).", "r²SCAN+U single point with Berry-phase polarisation, 26 runs (28 atoms, 90 k-points, spin-polarised): 25 to 85 s each on 16 vCPUs, summing to 24 min.", "HSE06 single point (28 atoms, 18 k-points, spin-polarised): 1.8 min on 16 vCPUs (Intel Xeon).", "HSE06 DFPT permittivity and Born charges with their ground state (28 atoms, 18 k-points, further k-points of its own for the field's response, spin-polarised): 13 min on 32 vCPUs (Intel Xeon).", "PBEsol+U single point (28 atoms, 36 k-points, spin-polarised): 35 s on 4 vCPUs (AMD EPYC).", "PBEsol+U single point (28 atoms, 120 k-points, spin-polarised): 24 s on 16 vCPUs (AMD EPYC).", "PBEsol+U relaxation (28 atoms, 36 k-points, spin-polarised, 6 steps): 20 s on 16 vCPUs (AMD EPYC).", "PBEsol+U single point with band energies, 2 runs (28 atoms, 120 k-points, spin-polarised): 21 s (bands at 8 k-points) and 44 s (bands at 68 k-points) on 16 vCPUs (AMD EPYC).", "PBEsol+U DFPT Γ-point phonons, permittivity and Born charges with their ground state (28 atoms, 48 k-points, further k-points of its own for the field's response, spin-polarised): 7.0 min on 16 vCPUs (Intel Xeon).", "Together these used 21 vCPU-hours."]}}